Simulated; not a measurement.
{"material": "Zn₀.₃₇₅Cd₀.₆₂₅S₀.₁₈₇₅Se₀.₈₁₂₅/GaAs₀.₀₆₂₅P₀.₃₁₂₅Sb₀.₆₂₅ on InP(110)", "family": "junctions between semiconductors of different families", "design": {"substrate": "InP", "face": "110", "first": "Zn0.375Cd0.625S0.1875Se0.8125", "second": "GaAs0.0625P0.3125Sb0.625"}, "junction": "Zn₀.₃₇₅Cd₀.₆₂₅S₀.₁₈₇₅Se₀.₈₁₂₅/GaAs₀.₀₆₂₅P₀.₃₁₂₅Sb₀.₆₂₅ on InP(110)", "substrate": "InP", "face": "110", "method": "VASP 6.6.1. Each layer is strained to the substrate's lattice and relaxed in r²SCAN+rVV10. Its band edges are HSE06's, plus the shift that spin–orbit coupling gives the valence edge in r²SCAN. A superlattice of the two, relaxed in r²SCAN, lines them up. An alloy's conduction edge is the centre of its lowest unfolded valley. In the second layer, high levels have a lower weight in that centre, which falls to nothing between 1.2 and 1.6 eV above the mean energy of the lower half of the valley's weight. In both layers, the small cell gives only each valley's mean over its equivalent points, which is split as the same strain splits it in the parent crystals, by their HSE06 runs. A parent with no gap, or with no run under this sign of strain, takes a similar crystal's splitting. An alloy's valence edge comes from the centre of its cell's three top levels, split again by the standard three-band formula, with its parents' calculated splitting under this strain and the cell's own strength of spin–orbit coupling.", "check_against_measurements": {"summary": "Against 14 measured junctions between families, the barrier for holes missed by 0.38 eV on average and by up to 0.75. Ten have germanium or its tin alloy as one side, six of them from one laboratory, and all ten steps came out too large in size. Only two join a III–V to a II–VI, and both came out about 0.2 eV too small. The other two, with silicon and copper chloride, came out 0.6 eV too small, and silicon-rich layers were left out of these rules after that was seen. Ten were measured on (001), where the offset depends on the interface's make-up, and all were calculated on (110). Barriers for electrons missed by 0.34 on average, their changes were no better than predicting none, and the gaps weren't scored.", "properties": {"barrier for holes": {"bar": "missed, with values 0.38 eV off on average against a bar of 0.34, though its error in a change is 0.17 where predicting no change has 0.49", "least_change_taken_as_resolved": "0.65 eV"}}, "failed": {"barrier for electrons": "an error in a change of 0.34 eV, against a bar of 0.17 and 0.33 for predicting no change"}}, "limits": "The atoms are at rest and the interfaces abrupt. Each layer is taken as coherent and uniform, whether or not it could be grown so. This method's gaps are mostly too small, by up to about 0.3 eV in cubic III–V compounds, 0.5 in cubic II–VI ones and 0.9 in ZnO, so it can close a narrow gap that is really open. Real interfaces between families mix and dope each other, which is left out. Against the centre of the top levels in cells of 256 atoms, in r²SCAN without spin–orbit coupling, an alloy's valence edge was mostly within 0.04 eV, but up to 0.12 too low in alloys of very unlike anions, whose highest, partly localised level lay up to 0.18 above it. The small cell also mixes the valleys, so the conduction edge can lie 0.3 eV or more above the cell's lowest level, and is then uncertain by about 0.1. The check against measurements was made without the lower weight of high levels or the parents' splitting of the valleys, so it doesn't test those steps.", "definition": "A barrier is the step in energy that a carrier meets in passing from the first layer into the second, as the mean of the superlattice's two interfaces. For electrons it is the second layer's conduction edge less the first's, and for holes the first layer's valence edge less the second's.", "barriers_eV": {"HSE06": {"electrons": 0.537, "holes": -1.306}, "HSE06 with spin–orbit coupling": {"electrons": 0.537, "holes": -1.369}}, "alignment_as_calculated": "of type II, with electrons in the first layer and holes in the second, whose edges lie 0.37 eV apart (within the method's error of touching), though its smaller barrier is near enough to zero for the method's error to change the type", "first_layer": {"material": "Zn0.375Cd0.625S0.1875Se0.8125", "cell": "one special quasirandom structure of 32 atoms", "unstrained_a_by_Vegards_law_A": 5.891, "mean_strain_in_plane_percent": -0.1, "strain_along_growth_axis_percent": -0.3, "mean_tensile_stress_in_plane_GPa": -0.2, "mean_bond_lengths_A": {"Cd–S": 2.537, "Cd–Se": 2.631, "Zn–S": 2.378, "Zn–Se": 2.462}, "band_gap_eV": {"HSE06": 1.844, "HSE06 with spin–orbit coupling": 1.742}, "HSE06_valleys_above_conduction_edge_eV": {"Γ": [0.0], "L": [1.68, 1.68, 1.66, 1.66], "X": [2.08, 2.08, 2.07], "Δ": [2.21, 2.21, 2.2]}, "splitting_of_top_two_valence_bands_from_its_parents_under_this_strain_eV": 0.006, "small_cells_own_highest_level_above_the_valence_edge_eV": 0.03, "structure_before_relaxing": {"cell_A": [[8.323, 0.0, 0.0], [0.0, 11.77, 0.0], [0.0, 0.0, 8.336]], "symbols": ["Zn", "S", "Zn", "S", "Zn", "Se", "Zn", "Se", "Cd", "S", "Cd", "Se", "Cd", "Se", "Zn", "Se", "Cd", "Se", "Cd", "Se", "Cd", "Se", "Zn", "Se", "Cd", "Se", "Cd", "Se", "Cd", "Se", "Cd", "Se"], "positions_A": [[0.0, 0.0, 1.042], [0.0, 1.471, 3.126], [2.081, 2.942, 3.126], [2.081, 4.414, 1.042], [0.0, 0.0, 5.21], [0.0, 1.471, 7.294], [2.081, 2.942, 7.294], [2.081, 4.414, 5.21], [0.0, 5.885, 1.042], [0.0, 7.356, 3.126], [2.081, 8.828, 3.126], [2.081, 10.299, 1.042], [0.0, 5.885, 5.21], [0.0, 7.356, 7.294], [2.081, 8.828, 7.294], [2.081, 10.299, 5.21], [4.161, 0.0, 1.042], [4.161, 1.471, 3.126], [6.242, 2.942, 3.126], [6.242, 4.414, 1.042], [4.161, 0.0, 5.21], [4.161, 1.471, 7.294], [6.242, 2.942, 7.294], [6.242, 4.414, 5.21], [4.161, 5.885, 1.042], [4.161, 7.356, 3.126], [6.242, 8.828, 3.126], [6.242, 10.299, 1.042], [4.161, 5.885, 5.21], [4.161, 7.356, 7.294], [6.242, 8.828, 7.294], [6.242, 10.299, 5.21]]}, "structure_after_relaxing": {"cell_A": [[8.323, 0.0, 0.0], [0.0, 11.77, 0.0], [0.0, 0.0, 8.306]], "symbols": ["Zn", "S", "Zn", "S", "Zn", "Se", "Zn", "Se", "Cd", "S", "Cd", "Se", "Cd", "Se", "Zn", "Se", "Cd", "Se", "Cd", "Se", "Cd", "Se", "Zn", "Se", "Cd", "Se", "Cd", "Se", "Cd", "Se", "Cd", "Se"], "positions_A": [[0.046, 0.118, 1.071], [0.153, 1.366, 3.102], [1.983, 2.861, 3.04], [2.027, 4.162, 1.053], [0.063, 0.134, 5.157], [0.013, 1.478, 7.278], [2.02, 2.926, 7.338], [2.029, 4.158, 5.172], [0.094, 5.812, 1.053], [0.016, 7.291, 3.098], [2.007, 8.853, 3.115], [1.952, 10.343, 0.941], [0.043, 5.867, 5.175], [0.117, 7.418, 7.282], [2.033, 8.912, 7.266], [1.959, 10.347, 5.286], [4.125, 0.038, 0.998], [4.047, 1.575, 3.102], [6.367, 2.82, 3.117], [6.263, 4.318, 0.949], [4.122, 0.064, 5.23], [4.157, 1.696, 7.28], [6.311, 2.898, 7.28], [6.263, 4.307, 5.292], [4.038, 5.738, 0.998], [4.155, 7.331, 3.099], [6.327, 8.821, 3.11], [6.375, 10.472, 1.066], [4.09, 5.796, 5.234], [4.03, 7.476, 7.285], [6.268, 8.901, 7.267], [6.378, 10.482, 5.16]]}}, "second_layer": {"material": "GaAs0.0625P0.3125Sb0.625", "cell": "one special quasirandom structure of 32 atoms", "unstrained_a_by_Vegards_law_A": 5.87, "mean_strain_in_plane_percent": 0.26, "strain_along_growth_axis_percent": -0.17, "mean_tensile_stress_in_plane_GPa": 0.5, "mean_bond_lengths_A": {"Ga–As": 2.498, "Ga–P": 2.412, "Ga–Sb": 2.623}, "band_gap_eV": {"HSE06": 1.075, "HSE06 with spin–orbit coupling": 0.91}, "HSE06_valleys_above_conduction_edge_eV": {"Γ": [0.0], "L": [0.14, 0.14, 0.18, 0.18], "Δ": [0.39, 0.39, 0.4], "X": [0.48, 0.48, 0.48]}, "splitting_of_top_two_valence_bands_from_its_parents_under_this_strain_eV": 0.019, "small_cells_own_highest_level_above_the_valence_edge_eV": 0.066, "structure_before_relaxing": {"cell_A": [[8.323, 0.0, 0.0], [0.0, 11.77, 0.0], [0.0, 0.0, 8.289]], "symbols": ["Ga", "P", "Ga", "Sb", "Ga", "Sb", "Ga", "Sb", "Ga", "As", "Ga", "Sb", "Ga", "P", "Ga", "Sb", "Ga", "Sb", "Ga", "Sb", "Ga", "Sb", "Ga", "Sb", "Ga", "P", "Ga", "P", "Ga", "Sb", "Ga", "P"], "positions_A": [[0.0, 0.0, 1.036], [0.0, 1.471, 3.108], [2.081, 2.942, 3.108], [2.081, 4.414, 1.036], [0.0, 0.0, 5.18], [0.0, 1.471, 7.253], [2.081, 2.942, 7.253], [2.081, 4.414, 5.18], [0.0, 5.885, 1.036], [0.0, 7.356, 3.108], [2.081, 8.828, 3.108], [2.081, 10.299, 1.036], [0.0, 5.885, 5.18], [0.0, 7.356, 7.253], [2.081, 8.828, 7.253], [2.081, 10.299, 5.18], [4.161, 0.0, 1.036], [4.161, 1.471, 3.108], [6.242, 2.942, 3.108], [6.242, 4.414, 1.036], [4.161, 0.0, 5.18], [4.161, 1.471, 7.253], [6.242, 2.942, 7.253], [6.242, 4.414, 5.18], [4.161, 5.885, 1.036], [4.161, 7.356, 3.108], [6.242, 8.828, 3.108], [6.242, 10.299, 1.036], [4.161, 5.885, 5.18], [4.161, 7.356, 7.253], [6.242, 8.828, 7.253], [6.242, 10.299, 5.18]]}, "structure_after_relaxing": {"cell_A": [[8.323, 0.0, 0.0], [0.0, 11.77, 0.0], [0.0, 0.0, 8.288]], "symbols": ["Ga", "P", "Ga", "Sb", "Ga", "Sb", "Ga", "Sb", "Ga", "As", "Ga", "Sb", "Ga", "P", "Ga", "Sb", "Ga", "Sb", "Ga", "Sb", "Ga", "Sb", "Ga", "Sb", "Ga", "P", "Ga", "P", "Ga", "Sb", "Ga", "P"], "positions_A": [[-0.142, -0.047, 1.182], [-0.067, 1.372, 3.108], [1.889, 2.778, 3.108], [2.035, 4.473, 1.083], [-0.142, -0.047, 5.033], [-0.048, 1.412, 7.252], [2.095, 2.933, 7.252], [2.035, 4.473, 5.133], [-0.027, 6.117, 0.987], [-0.021, 7.438, 3.108], [2.14, 8.658, 3.108], [2.055, 10.255, 1.071], [-0.027, 6.117, 5.228], [-0.062, 7.449, 7.252], [1.904, 8.755, 7.252], [2.055, 10.255, 5.145], [4.332, -0.186, 1.037], [4.195, 1.399, 3.108], [6.403, 2.842, 3.108], [6.277, 4.483, 1.088], [4.332, -0.186, 5.178], [4.218, 1.391, 7.252], [6.233, 3.015, 7.252], [6.277, 4.483, 5.128], [4.176, 6.006, 1.215], [4.214, 7.447, 3.108], [6.234, 8.868, 3.108], [6.295, 10.231, 1.07], [4.176, 6.006, 5.0], [4.175, 7.415, 7.252], [6.366, 8.945, 7.252], [6.295, 10.231, 5.146]]}}, "superlattice_before_relaxing": {"cell_A": [[8.323, 0.0, 0.0], [0.0, 11.77, 0.0], [0.0, 0.0, 33.187]], "symbols": ["Zn", "S", "Zn", "S", "Zn", "Se", "Zn", "Se", "Cd", "S", "Cd", "Se", "Cd", "Se", "Zn", "Se", "Cd", "Se", "Cd", "Se", "Cd", "Se", "Zn", "Se", "Cd", "Se", "Cd", "Se", "Cd", "Se", "Cd", "Se", "Zn", "S", "Zn", "S", "Zn", "Se", "Zn", "Se", "Cd", "S", "Cd", "Se", "Cd", "Se", "Zn", "Se", "Cd", "Se", "Cd", "Se", "Cd", "Se", "Zn", "Se", "Cd", "Se", "Cd", "Se", "Cd", "Se", "Cd", "Se", "Ga", "P", "Ga", "Sb", "Ga", "Sb", "Ga", "Sb", "Ga", "As", "Ga", "Sb", "Ga", "P", "Ga", "Sb", "Ga", "Sb", "Ga", "Sb", "Ga", "Sb", "Ga", "Sb", "Ga", "P", "Ga", "P", "Ga", "Sb", "Ga", "P", "Ga", "P", "Ga", "Sb", "Ga", "Sb", "Ga", "Sb", "Ga", "As", "Ga", "Sb", "Ga", "P", "Ga", "Sb", "Ga", "Sb", "Ga", "Sb", "Ga", "Sb", "Ga", "Sb", "Ga", "P", "Ga", "P", "Ga", "Sb", "Ga", "P"], "positions_A": [[0.046, 0.118, 1.071], [0.153, 1.366, 3.102], [1.983, 2.861, 3.04], [2.027, 4.162, 1.053], [0.063, 0.134, 5.157], [0.013, 1.478, 7.278], [2.02, 2.926, 7.338], [2.029, 4.158, 5.172], [0.094, 5.812, 1.053], [0.016, 7.291, 3.098], [2.007, 8.853, 3.115], [1.952, 10.343, 0.941], [0.043, 5.867, 5.175], [0.117, 7.418, 7.282], [2.033, 8.912, 7.266], [1.959, 10.347, 5.286], [4.125, 0.038, 0.998], [4.047, 1.575, 3.102], [6.367, 2.82, 3.117], [6.263, 4.318, 0.949], [4.122, 0.064, 5.23], [4.157, 1.696, 7.28], [6.311, 2.898, 7.28], [6.263, 4.307, 5.292], [4.038, 5.738, 0.998], [4.155, 7.331, 3.099], [6.327, 8.821, 3.11], [6.375, 10.472, 1.066], [4.09, 5.796, 5.234], [4.03, 7.476, 7.285], [6.268, 8.901, 7.267], [6.378, 10.482, 5.16], [0.046, 0.118, 9.376], [0.153, 1.366, 11.408], [1.983, 2.861, 11.346], [2.027, 4.162, 9.359], [0.063, 0.134, 13.463], [0.013, 1.478, 15.584], [2.02, 2.926, 15.644], [2.029, 4.158, 13.478], [0.094, 5.812, 9.358], [0.016, 7.291, 11.404], [2.007, 8.853, 11.421], [1.952, 10.343, 9.247], [0.043, 5.867, 13.48], [0.117, 7.418, 15.588], [2.033, 8.912, 15.571], [1.959, 10.347, 13.592], [4.125, 0.038, 9.304], [4.047, 1.575, 11.408], [6.367, 2.82, 11.423], [6.263, 4.318, 9.255], [4.122, 0.064, 13.536], [4.157, 1.696, 15.585], [6.311, 2.898, 15.586], [6.263, 4.307, 13.597], [4.038, 5.738, 9.304], [4.155, 7.331, 11.404], [6.327, 8.821, 11.416], [6.375, 10.472, 9.372], [4.09, 5.796, 13.54], [4.03, 7.476, 15.591], [6.268, 8.901, 15.573], [6.378, 10.482, 13.466], [8.18, 11.723, 17.794], [8.256, 1.372, 19.719], [1.889, 2.778, 19.719], [2.035, 4.473, 17.694], [8.18, 11.723, 21.645], [8.275, 1.412, 23.863], [2.095, 2.933, 23.863], [2.035, 4.473, 21.745], [8.296, 6.117, 17.599], [8.302, 7.438, 19.719], [2.14, 8.658, 19.719], [2.055, 10.255, 17.682], [8.296, 6.117, 21.84], [8.26, 7.449, 23.863], [1.904, 8.755, 23.863], [2.055, 10.255, 21.757], [4.332, 11.584, 17.649], [4.195, 1.399, 19.72], [6.403, 2.842, 19.719], [6.277, 4.483, 17.7], [4.332, 11.584, 21.79], [4.218, 1.391, 23.863], [6.233, 3.015, 23.863], [6.277, 4.483, 21.739], [4.176, 6.006, 17.827], [4.214, 7.447, 19.719], [6.234, 8.868, 19.719], [6.295, 10.231, 17.681], [4.176, 6.006, 21.612], [4.175, 7.415, 23.863], [6.366, 8.945, 23.863], [6.295, 10.231, 21.758], [8.18, 11.723, 26.082], [8.256, 1.372, 28.007], [1.889, 2.778, 28.007], [2.035, 4.473, 25.982], [8.18, 11.723, 29.932], [8.275, 1.412, 32.151], [2.095, 2.933, 32.151], [2.035, 4.473, 30.032], [8.296, 6.117, 25.886], [8.302, 7.438, 28.007], [2.14, 8.658, 28.007], [2.055, 10.255, 25.97], [8.296, 6.117, 30.128], [8.26, 7.449, 32.151], [1.904, 8.755, 32.151], [2.055, 10.255, 30.044], [4.332, 11.584, 25.937], [4.195, 1.399, 28.007], [6.403, 2.842, 28.007], [6.277, 4.483, 25.987], [4.332, 11.584, 30.078], [4.218, 1.391, 32.151], [6.233, 3.015, 32.151], [6.277, 4.483, 30.027], [4.176, 6.006, 26.115], [4.214, 7.447, 28.007], [6.234, 8.868, 28.007], [6.295, 10.231, 25.969], [4.176, 6.006, 29.9], [4.175, 7.415, 32.151], [6.366, 8.945, 32.151], [6.295, 10.231, 30.045]]}, "superlattice_after_relaxing": {"cell_A": [[8.323, 0.0, 0.0], [0.0, 11.77, 0.0], [0.0, 0.0, 33.187]], "symbols": ["Zn", "S", "Zn", "S", "Zn", "Se", "Zn", "Se", "Cd", "S", "Cd", "Se", "Cd", "Se", "Zn", "Se", "Cd", "Se", "Cd", "Se", "Cd", "Se", "Zn", "Se", "Cd", "Se", "Cd", "Se", "Cd", "Se", "Cd", "Se", "Zn", "S", "Zn", "S", "Zn", "Se", "Zn", "Se", "Cd", "S", "Cd", "Se", "Cd", "Se", "Zn", "Se", "Cd", "Se", "Cd", "Se", "Cd", "Se", "Zn", "Se", "Cd", "Se", "Cd", "Se", "Cd", "Se", "Cd", "Se", "Ga", "P", "Ga", "Sb", "Ga", "Sb", "Ga", "Sb", "Ga", "As", "Ga", "Sb", "Ga", "P", "Ga", "Sb", "Ga", "Sb", "Ga", "Sb", "Ga", "Sb", "Ga", "Sb", "Ga", "P", "Ga", "P", "Ga", "Sb", "Ga", "P", "Ga", "P", "Ga", "Sb", "Ga", "Sb", "Ga", "Sb", "Ga", "As", "Ga", "Sb", "Ga", "P", "Ga", "Sb", "Ga", "Sb", "Ga", "Sb", "Ga", "Sb", "Ga", "Sb", "Ga", "P", "Ga", "P", "Ga", "Sb", "Ga", "P"], "positions_A": [[0.029, -0.033, 1.122], [0.134, 1.193, 3.157], [1.955, 2.711, 3.032], [1.982, 4.165, 1.111], [0.04, -0.033, 5.204], [-0.006, 1.307, 7.314], [2.006, 2.753, 7.343], [2.023, 3.98, 5.181], [0.073, 5.946, 0.773], [0.016, 7.096, 3.063], [1.993, 8.643, 3.208], [1.921, 10.149, 1.033], [0.032, 5.686, 5.152], [0.1, 7.236, 7.277], [2.013, 8.735, 7.284], [1.948, 10.195, 5.325], [4.151, -0.194, 1.009], [4.022, 1.392, 3.099], [6.346, 2.634, 3.138], [6.306, 4.317, 1.091], [4.115, -0.086, 5.255], [4.148, 1.518, 7.321], [6.296, 2.732, 7.288], [6.251, 4.131, 5.306], [4.05, 5.707, 0.974], [4.157, 7.174, 3.179], [6.34, 8.628, 3.046], [6.413, 10.193, 0.898], [4.081, 5.621, 5.295], [4.02, 7.314, 7.334], [6.26, 8.746, 7.238], [6.362, 10.307, 5.102], [0.03, -0.06, 9.405], [0.144, 1.205, 11.42], [1.98, 2.699, 11.318], [2.019, 4.009, 9.351], [0.036, -0.03, 13.47], [-0.025, 1.372, 15.593], [2.048, 2.821, 15.586], [2.034, 4.009, 13.426], [0.081, 5.668, 9.395], [0.014, 7.102, 11.479], [1.996, 8.675, 11.407], [1.94, 10.174, 9.254], [0.029, 5.713, 13.607], [0.062, 7.364, 15.679], [2.046, 8.798, 15.576], [1.943, 10.186, 13.558], [4.126, -0.148, 9.346], [4.035, 1.395, 11.45], [6.353, 2.644, 11.382], [6.255, 4.167, 9.248], [4.121, -0.119, 13.581], [4.196, 1.48, 15.687], [6.281, 2.847, 15.585], [6.253, 4.145, 13.539], [4.036, 5.589, 9.367], [4.147, 7.163, 11.486], [6.329, 8.644, 11.467], [6.372, 10.27, 9.39], [4.099, 5.647, 13.649], [4.088, 7.382, 15.68], [6.263, 8.984, 15.822], [6.376, 10.304, 13.523], [8.219, 11.854, 17.793], [8.264, 1.565, 19.675], [1.899, 2.958, 19.725], [2.067, 4.495, 17.605], [8.19, 11.888, 21.598], [8.281, 1.574, 23.825], [2.095, 3.099, 23.861], [2.033, 4.652, 21.746], [8.329, 6.07, 17.801], [8.302, 7.605, 19.735], [2.148, 8.832, 19.665], [2.08, 10.387, 17.585], [8.305, 6.301, 21.849], [8.27, 7.618, 23.857], [1.915, 8.921, 23.853], [2.059, 10.405, 21.729], [4.277, 11.806, 17.706], [4.191, 1.61, 19.757], [6.398, 3.043, 19.68], [6.262, 4.538, 17.555], [4.336, 11.733, 21.774], [4.22, 1.561, 23.833], [6.24, 3.18, 23.851], [6.294, 4.657, 21.725], [4.164, 6.077, 17.819], [4.215, 7.592, 19.666], [6.221, 9.051, 19.764], [6.254, 10.497, 17.841], [4.181, 6.165, 21.575], [4.185, 7.578, 23.821], [6.375, 9.112, 23.865], [6.305, 10.391, 21.785], [8.191, 11.895, 26.052], [8.259, 1.537, 27.987], [1.902, 2.923, 28.045], [2.04, 4.619, 26.0], [8.193, 11.892, 29.908], [8.303, 1.477, 32.18], [2.057, 3.048, 32.203], [2.047, 4.622, 30.076], [8.31, 6.268, 25.849], [8.308, 7.611, 27.929], [2.155, 8.821, 28.001], [2.068, 10.425, 25.962], [8.327, 6.26, 29.99], [8.313, 7.546, 31.984], [1.926, 8.879, 32.104], [2.075, 10.439, 30.042], [4.339, 11.757, 25.902], [4.211, 1.565, 27.969], [6.409, 3.015, 28.041], [6.291, 4.637, 25.991], [4.341, 11.781, 30.049], [4.194, 1.568, 32.132], [6.275, 3.081, 32.186], [6.292, 4.641, 30.086], [4.181, 6.152, 26.056], [4.221, 7.593, 27.941], [6.23, 9.033, 27.946], [6.301, 10.407, 25.939], [4.176, 6.154, 29.825], [4.168, 7.508, 32.068], [6.393, 8.951, 31.911], [6.295, 10.399, 29.966]]}, "run_times": ["r²SCAN+rVV10 relaxation of a strained layer in VASP, 2 runs (32 atoms): 2,026 to 2,368 s each on 16 vCPUs (AMD EPYC, Intel Xeon).", "r²SCAN and HSE06 levels of a strained layer in VASP, 2 runs (32 atoms): 2,061 to 3,727 s each on 16 vCPUs (AMD EPYC).", "r²SCAN levels of a strained layer, without and with spin–orbit coupling, in VASP, 2 runs (32 atoms): 731 to 1,068 s each on 16 vCPUs (AMD EPYC).", "r²SCAN relaxation of the superlattice in VASP (128 atoms): 5,350 s on 60 vCPUs (AMD EPYC)."]}